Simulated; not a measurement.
{"formula": "Ba3BiIr2O9", "space_group": "C2/c", "property": "magnetic ordering temperature, exchange couplings and magnons", "method": {"name": "r²SCAN linear response, with a classical Monte Carlo", "program": "The DFT code and UppASD 6.0.2", "known_error": "Our tests had too few crystals with such spins to give its error."}, "notes": ["These values belong to the calculated collinear order, which may well not be the real one, and another order would have others.", "The spins are turned slightly, with all the electrons free to relax, and the energy is mapped on E = −Σ J e·e over pairs of unit vectors, so a positive J favours parallel spins.", "The response is on a k-mesh of 75 points, with 312 empty bands and a smearing of 0.05 eV.", "The Curie–Weiss temperature is much rougher than an ordering temperature, and can have the wrong sign where couplings compete.", "An element's sites are numbered as they come in the structure.", "The values leave out spin–orbit coupling.", "The remaining notes are on the crystal's structure and ground state.", "r²SCAN can choose the wrong magnetic order, or give one to a crystal that really has none."], "caution": "Some of these results are doubtful; see the notes after them.", "structure": {"cell": {"a": 5.988, "b": 10.214, "c": 14.777, "beta": 92.25}, "sites": [["Ba", "4e", 0, 0.0056, 0.25], ["Ba", "8f", 0.0077, 0.3338, 0.5931], ["Bi", "4a", 0, 0, 0], ["Ir", "8f", 0.0158, 0.3354, 0.1665], ["O", "4e", 0, 0.4931, 0.25], ["O", "8f", 0.0384, 0.1735, 0.0955], ["O", "8f", 0.1948, 0.4039, 0.4277], ["O", "8f", 0.232, 0.0928, 0.9], ["O", "8f", 0.2422, 0.2676, 0.2619]], "relaxed_in": "r²SCAN", "starting_structure": "a measured one from the Crystallography Open Database"}, "values": {"neel_temperature_K": null}, "ground_state": {"method": "r²SCAN", "program": "dft", "energy_above_hull_meV_per_atom": 7, "magnetic_order": "antiferromagnetic"}, "notes_on_the_results": {"notes": ["None of the figures below is given as a value, since its spins lie on molecules or small clusters, whose atoms turn together, and the model takes each atom for a spin of its own.", "In this calculation it is an insulator. That is judged on a k-mesh, between whose points so narrow a gap may close. Its spins are Ir 0.40 and O1 0.15 μB, with what they induce around them.", "The chief couplings in meV, each with the first atom's number of such neighbours and how their spins lie: Ir–O1 +16.9 (1 at 2.03 Å, parallel); Ir–Ir +6.5 (1 at 2.48 Å, parallel), +0.25 (2 at 5.92 Å, parallel), +0.02 (2 at 5.92 Å, parallel), +0.7 (1 at 6.02 Å, opposed), +0.1 (1 at 6.02 Å, opposed).", "All of one atom's couplings add up to: Ir +23.2, O1 +32.9 meV. In such a sum each counts as positive where it favours this order. The model fades them out between 7 and 14 Å, and each sum is of the faded ones, though the chief couplings are given whole. In the model, parallel spins lie 0.13 meV per spin above this order, with the structure held.", "Cooled in UppASD, the model ends in a spiral or canted state, 0.51 meV per spin below this order. That gain is 3.7% of the cooled state's energy. In that state the Ir–Ir pairs at 5.92 Å that are parallel in this order have a mean cosine of −0.93, and the Ir–Ir pairs at 6.02 Å that are opposed in this order have a mean cosine of +0.84.", "In a classical Monte Carlo (UppASD) the cooled state orders at 6.6 K, against 108 K in mean field. That state isn't the collinear order that was calculated. Its couplings of over a twentieth of the strongest join the spins only into small groups. The Monte Carlo's figure then rests on what little holds the order together, and on the shape of the sample that was simulated, so it isn't given as a value. Whether and where the real crystal orders would also depend on quantum fluctuations and on the anisotropy, which is left out. The Curie–Weiss temperature is +69 K.", "With the same couplings, quantum spins that all had one S would have mean-field and Curie–Weiss temperatures (S + 1)/S times as large as these classical ones. But the model's moments differ in size, and if the real spins do too, no such factor holds.", "The remaining notes are on the crystal's structure and ground state.", "In r²SCAN, a gap as narrow as this crystal's is often half the real one, or less."]}, "run_times": {"this_property": ["r²SCAN single point (30 atoms, 45 k-points, spin-polarised, light settings): 21 s on 16 vCPUs (AMD EPYC).", "r²SCAN single point with exchange couplings (30 atoms, 75 k-points, spin-polarised): 18 min on 16 vCPUs (AMD EPYC).", "UppASD, classical Heisenberg Monte Carlo temperature scan with the model's ground state (6 spins and 448 couplings per cell, supercells of some thousands of spins): 35 s on 16 vCPUs (AMD EPYC).", "Together these used 5.0 vCPU-hours."]}}